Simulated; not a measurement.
{"formula": "Pd4Pt", "space_group": "R-3m", "property": "optical response and colour of a metal", "method": {"name": "r²SCAN", "program": "dft", "known_error": "In our tests on 21 metals, its reflectance near 633 nm missed the measured one by 4 percentage points in the median, but by 19 to 28 in copper, TiN and AuAl₂, and in an earlier test by 38 in VN."}, "notes": ["The spectrum is that of independent particles, without local fields or spin–orbit coupling. The free electrons' damping isn't calculated, but taken as 0.1 eV. The transitions between bands are smeared by 0.1 eV, and their lifetimes, which would smooth peaks and dips, are left out.", "A reflectance is a flat surface's at normal incidence, and the colour is that of its mirror reflection in daylight. They and ε are means over polarisations. The film is free-standing and has that mean ε, and the sunlight is AM1.5G. The sphere is far smaller than the wavelength, and a value for a range is a mean over photon energy.", "These are the figures of the magnetic order that is given, and can change much with that order. The plasma energy and colour can be far off if the moments are false.", "The lowest plasmon is taken as the first energy at which ε₁ rises through zero with an ε₂ under 2, or under 5 if that zero is sharp."], "caution": "The crystal's structure or ground state is in some doubt; see the notes after the results.", "structure": {"cell": {"a": 2.764, "c": 34.023}, "sites": [["Pd", "6c", 0, 0, 0.1999], ["Pd", "6c", 0, 0, 0.4005], ["Pt", "3a", 0, 0, 0]], "relaxed_in": "r²SCAN", "starting_structure": "a calculated one from the Alexandria database"}, "values": {"unscreened_plasma_energy_of_free_electrons_eV": 7.08, "least_unscreened_plasma_energy_over_polarisations_eV": 6.5, "polarisation_of_plasmon_and_onset": "across c", "lowest_plasmon_eV": null, "interband_onset_eV": null, "reflectance_percent": {"450 nm": 70, "550 nm": 72, "633 nm": 75, "650 nm": 76}, "permittivity_at_633_nm": {"ε1": -19, "ε2": 19}, "interband_ε2": {"0.5 eV": 71, "0.75 eV": 52, "1 eV": 42, "1.25 eV": 35, "1.5 eV": 30, "2 eV": 18, "3 eV": 9.4, "5 eV": 4.7}, "plasmonic_quality_−ε1/ε2_at_633_nm": 1.0, "colour_CIELAB": {"L*": 88, "a*": 2, "b*": 2, "C*": 3}, "sunlight_absorbed_by_an_opaque_piece_percent": 23, "daylight_through_a_10_nm_film_percent": 21, "width_of_hyperbolic_range_eV": 0.0, "absorption_of_a_small_sphere_in_water_um2_per_um3": {"400 to 700 nm": 13, "700 to 1350 nm": 2.5}, "mean_interband_ε2_from_800_to_2500_nm": 44}, "ground_state": {"method": "r²SCAN", "program": "dft", "energy_above_hull_meV_per_atom": 7, "magnetic_order": "ferromagnetic"}, "notes_on_the_results": {"notes": ["The free electrons' plasma energy is 7.08 eV (7.3 across c and 6.5 along c). The plasmon is given for light polarised across c, where the crystal conducts best. That polarisation's ε₁ first rises through zero at 7.67 eV, but with an ε₂ of 2.2 that is too damped to count as a plasmon. With such a loss a zero counts only if its width is under a fifth of its energy, and this one's width is 4.94 eV. That polarisation has no plasmon up to 24 eV.", "For light polarised across c, the ε₂ of the transitions between bands is already over 1 at 0.3 eV, the lowest energy that is looked at, so no onset is given.", "The absorption of a small sphere of it in water has no strong, clear peak between 0.5 and 5 eV, but rises to 110 μm² per μm³ by 5 eV. The sphere's plasmon needs ε₁ near −3.5 and a small ε₂.", "From 7.51 eV to 7.66 eV, ε₁ is negative for one polarisation and positive for another. But to count as hyperbolic it has to be larger in size than ε₂ in both, and no such range is 0.05 eV wide. Within that stretch it comes nearest at 7.59 eV, where ε is −0.07 + 2.2i across c and 0.06 + 2.1i along c.", "The remaining notes are on the crystal's structure and ground state.", "DFT often gives a metal weak moments that the real one lacks, so this one's may not be real."]}, "run_times": {"this_property": ["r²SCAN single point with independent-particle optics (5 atoms, 1,568 k-points, 49 empty bands, spin-polarised): 25 min on 4 vCPUs (AMD EPYC)."]}}